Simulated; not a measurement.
{"property": "binding of a point defect to a dislocation", "host": "GaN", "host_structure": "wurtzite", "dislocation": "threading edge (a-type) dislocation", "burgers_vector": "1/3⟨11-20⟩, 3.18 Å long", "line": "[0001]", "glide_plane": "{1-100}", "form": "8 ring (rings as seen along the line), which in r²SCAN lies 0.12 eV/Å above the lowest form found", "defect": "interstitial Na", "series": ["Interstitials at the threading edge (a-type) dislocation (8 ring) in GaN, by defect", "Interstitial Na at the dislocations of GaN, by dislocation"], "definition": "The defect's energy in the perfect crystal less that at its best place found at the core, each over the same cell without it, so that a positive value means attraction. The defect is defined by the atoms added and removed, and may take any shape. The main value has the Fermi level at the middle of each method's own gap, and on each side the charge that HSE06 makes stable there, among those found. The cores' own bands keep their filling.", "cell": "A periodic cell of 680 atoms, 10.4 Å long along the line, has two straight dislocations of opposite sign. Each lies 18 Å from the nearest other, and the cell was strained to cancel its mean stress, except along the line. One dislocation takes the defect.", "method": "Plane-wave PAW DFT in our DFT code, at 0 K, with no vibrations or spin–orbit coupling. Every run has a cutoff of 330 eV (the middle of its fade, and below the program's default for many elements) and Gaussian smearing of 0.01 eV. r²SCAN relaxed the structures, at its own lattice. The values in HSE06 and a dielectric-dependent r²SCAN hybrid (18.4% exact exchange, which is 1/ε∞ in r²SCAN) are single points on those. Each supercell's energy follows our DFT code's search for lower electronic states, magnetic ones included. The reference is a perfect supercell of 672 atoms with the same length along the line. Forces are under 0.02 eV/Å, at the k-point (¼, ¼, ¼). Charged cells have Kumagai and Oba's correction, with r²SCAN's static permittivity (a mean of 9.9), and the two cells are aligned by the potential at the atoms farthest from the cores. A charge counts only where our own test finds its carriers bound to the defect, and not spread through the cell or along a core. A carrier that only a hybrid's own relaxation would trap is missed.", "search": "At the core the learned potential PET-MAD made 96 relaxations, from unlike hollows and other places and from random leaps. At each charge of the main search another learned potential relaxed 76 starts. In 144 more in all, the interstitial had changed places with a near atom. DFT relaxed 16 structures: the lowest of those, and at other charges its own lowest and some with a bond opened. The perfect crystal was searched likewise, with 2 in DFT.", "known_errors": "This kind of calculation missed its small check against measurements. In Si, r²SCAN binds neutral O 44% and neutral B 90% more strongly than measured, and neutral Au 53% more weakly, though measurements average over sites. A weaker check of sites, mostly against images of nitride alloys, passed with 9 of 10: in eight cases in GaN, AlN and diamond (four from one experiment) r²SCAN puts the solute on the observed side of the core, as its size alone would, and in GaN it picks the dislocation that gathers more Al, but not the one that gathers more Mg. Binding energies in other hosts, and the charge levels, are unchecked. In 15 repeats, a cell with 1.8 times the atoms changed r²SCAN's binding by 0.025 eV (3%) on average, and by up to 0.08 eV (20%) for a charged dopant in GaAs. In 5, a longer line changed it by 0.016 eV (1%) on average. In 29 random cases, two searches from different seeds, one twice as wide and neither with exchanges of atoms, gave main values within 0.05 eV in 25. For a vacancy and an interstitial in SiC they differed by 0.6 and 0.7 eV (19 and 66%). In 6 cases the energy at some charge differed by over 0.1 eV, so the other charges and the levels are less sure. On 67 bindings in 14 semiconductors, r²SCAN in VASP differed by 0.024 eV (2%) on average, and at most by 0.18 eV (43%), for Cu in InP. That leaves out five in which VASP ended in another spin state, and those in which it gave no value. In 58 tests of r²SCAN, PBEsol and RPBE on small cells, these settings gave forces within 0.5% of those at 600 eV with the default cores.", "doubts": ["Some of these results are doubtful; see the notes after them."], "charge": {"at_the_core": 1, "in_the_perfect_crystal": 1}, "binding_energy_eV": {"r²SCAN": 3.81, "HSE06": 3.87, "dielectric-dependent r²SCAN hybrid": 3.93}, "agreement": "All find attraction. They span 0.12 eV, or 3% of their mean size.", "by_charge": {"+1": {"r²SCAN at the core": "3 N + 1 Ga at 2.22–2.69 Å, 0.0 μB", "r²SCAN in the perfect crystal": "6 N + 6 Ga at 2.13–2.57 Å, 0.0 μB", "binding_eV": {"r²SCAN": 3.81, "HSE06": 3.87}}, "0": {"r²SCAN at the core": "3 N + 2 Ga at 2.22–2.77 Å, 1.0 μB", "r²SCAN in the perfect crystal": "leaves electrons in a band"}, "−1": {"r²SCAN at the core": "5 N + 1 Ga at 2.30–2.86 Å, 0.0 μB", "r²SCAN in the perfect crystal": "not calculated"}, "−3": {"r²SCAN at the core": "changes the other dislocation's bonds, probably by passing carriers to it", "r²SCAN in the perfect crystal": "not calculated"}}, "charge_levels": {"about": "Transitions between the charges that count, in eV above the perfect crystal's valence edge, so with no shallow, hydrogen-like ones. HSE06 has only the charges that r²SCAN makes stable in or near its gap, at the core or in the crystal. The core's are given only within the window in which the clean core stays neutral, as judged by the clean array's bands and by opening or forming a bond to trap two carriers, with like trials of one. Here it's narrowed by a deeper trap, which separate runs found by relaxing a guest's charged form without the guest.", "r²SCAN": {"crystal's_gap": 2.37, "in_the_perfect_crystal": "none found", "window": [0.5, 2.03], "at_the_core": {"+1/−1": 1.59}, "binding_eV_with_the_Fermi_level_at_the_window's_ends": [3.81, 4.68]}, "HSE06": {"crystal's_gap": 3.21, "in_the_perfect_crystal": "none found", "window": [0.65, 2.76], "at_the_core": {"+1/−1": 2.2}, "binding_eV_with_the_Fermi_level_at_the_window's_ends": [3.87, 4.98]}}, "by_place": {"about": "r²SCAN's binding at each unlike place that it relaxed, with the charge +1 there and in the perfect crystal.", "columns": ["x from the core's middle (Å)", "y", "the clean site's volume (% over the crystal's)", "nearest atoms", "binding (eV)"], "rows": [[0.2, 1.3, 11.1, "3 N + 1 Ga at 2.22–2.69 Å", 3.81], [2.8, 1.4, 4.5, "3 N + 1 Ga at 2.21–2.69 Å", 3.63], [1.0, 1.7, 8.7, "3 N + 2 Ga at 2.21–2.74 Å", 3.55], [-2.9, 1.4, 4.4, "3 N + 1 Ga at 2.21–2.69 Å", 3.49]]}, "structures_in_r²SCAN": {"about": "Of the main states. Atoms are given in Å from the guest, with z along the line, and at the core y normal to {1-100}. The crystal's nearest neighbours are 1.95 Å apart. An interstitial's clean site is the six nearest atoms of the clean cell. A Löwdin charge depends on its basis, and suits only a comparison of the two places.", "clean_core": {"period_ang": 5.18, "in_5.18_ang_of_line": {"rings_of_3_4_5_or_7_atoms": {}, "atoms_without_their_four_usual_neighbours": {"Ga bonded to 3 N": 1, "N bonded to 3 Ga": 1}}, "shortest_and_longest_bonds_ang": {"Ga–N": [1.82, 2.22]}, "least_and_greatest_bond_angle_deg": [90, 129]}, "at_the_core": {"ang_from_the_core's_middle": 1.4, "side": "away from the extra half-plane (stretched)", "clean_site's_Voronoi_volume_percent_over_the_crystal's": 11.1, "electron's_potential_energy_at_the_clean_site_over_the_far_atoms'_eV": -0.13, "nearest_atoms": "3 N + 1 Ga at 2.22–2.69 Å", "host_atoms_that_moved_over_0.3_bonds": 6, "Lowdin_charge_e": 0.81, "moment_added_to_the_cell_muB": 0.0, "charge_correction_eV": 0.05, "atoms": ["Na 0.00 0.00 0.00", "N -1.09 1.29 -1.44", "N -0.20 -1.74 -1.43", "N 2.13 0.07 1.10", "Ga 2.60 -0.06 -0.69", "Ga -1.22 1.44 2.04", "Ga -2.71 0.42 -0.81", "N -2.62 0.38 1.17", "Ga -0.22 -2.10 2.05", "Ga 1.21 -2.78 -0.79", "Ga -0.59 3.02 -0.78", "Ga -1.72 -2.60 -0.78", "N 1.22 -2.81 1.13", "N -0.54 3.03 1.20", "N -1.75 -2.64 1.15", "N 2.64 -1.73 -1.47"]}, "in_the_perfect_crystal": {"nearest_atoms": "6 N + 6 Ga at 2.13–2.57 Å", "host_atoms_that_moved_over_0.3_bonds": 0, "Lowdin_charge_e": 0.87, "moment_added_to_the_cell_muB": 0.0, "charge_correction_eV": 0.06, "atoms": ["Na 0.00 0.00 0.00", "N 0.00 1.87 1.02", "N 1.62 -0.94 1.02", "N -1.62 -0.94 1.02", "Ga 1.76 -1.02 -1.03", "Ga 0.00 2.03 -1.03", "Ga -1.76 -1.02 -1.03", "N 1.58 0.91 -1.55", "N -1.58 0.91 -1.55", "N 0.00 -1.82 -1.55", "Ga -1.66 0.96 1.72", "Ga 1.66 0.96 1.72", "Ga 0.00 -1.91 1.72"]}}, "notes_on_the_results": {"doubts": ["With the guest taken out again, with or without one displaced atom put back on its site, the dislocation relaxed up to 0.41 eV below the clean cell in r²SCAN. In every method such a fall is taken off the binding of each state whose core has changed in that way, which for the main one is 0.29 eV in r²SCAN, 0.48 eV in HSE06 and 0.88 eV in the dielectric-dependent r²SCAN hybrid. A state that is only about halfway there is unsure by the whole fall, and a level includes any difference between its two charges' falls.", "Atoms over two bonds from the defect moved by up to 0.8 Å, so the core has shifted or been rebuilt, and the value holds for one defect in each 10 Å of line."]}, "run_times": ["r²SCAN relaxation of the host alone in the dipole's cell, with a search for lower electronic states, in our DFT code (680 atoms): 1,029 s on 32 vCPUs (AMD EPYC).", "a search of a defect's sites and shapes, with the learned potential PET-MAD, 2 runs (672 to 680 atoms): 266 to 340 s each on 16 vCPUs (Intel Xeon).", "r²SCAN relaxation of the defect in the dipole's cell, with a search for lower electronic states, in our DFT code, 16 runs (681 atoms): 41 to 159 s each on one H100.", "relaxations with a learned potential, and not DFT, 13 runs (673 to 681 atoms): 7 to 46 s each on one shared H100.", "r²SCAN relaxation of the host after the guest has left, in the dipole's cell, with a search for lower electronic states, in our DFT code, 7 runs (680 atoms): 40 to 66 s each on one H100.", "HSE06 single point of the defect in the dipole's cell, with a search for lower electronic states, in our DFT code, 2 runs (681 atoms): 86 to 87 s each on one H100.", "HSE06 single point of the host alone in the dipole's cell, with a search for lower electronic states, in our DFT code (680 atoms): 77 s on one H200.", "HSE06 single point of the host after the guest has left, in the dipole's cell, with a search for lower electronic states, in our DFT code (680 atoms): 85 s on one H100.", "r²SCAN relaxation of carriers that the clean core traps, in the dipole's cell, with a search for lower electronic states, in our DFT code, 2 runs (680 atoms): 3,060 to 13,334 s each on 32 vCPUs (AMD EPYC).", "r²SCAN relaxation of carriers that the clean core traps, in the dipole's cell, with a search for lower electronic states, in our DFT code, 7 runs (680 atoms): 47 to 89 s each on one H100.", "HSE06 single point of carriers that the clean core traps, in the dipole's cell, with a search for lower electronic states, in our DFT code (680 atoms): 86 s on one H100.", "dielectric-dependent r²SCAN hybrid single point of the defect in the dipole's cell, with a search for lower electronic states, in our DFT code (681 atoms): 111 s on one H100.", "dielectric-dependent r²SCAN hybrid single point of the host alone in the dipole's cell, with a search for lower electronic states, in our DFT code (680 atoms): 110 s on one H100.", "dielectric-dependent r²SCAN hybrid single point of the host after the guest has left, in the dipole's cell, with a search for lower electronic states, in our DFT code (680 atoms): 107 s on one H100.", "r²SCAN relaxation of the host alone in the perfect supercell, with a search for lower electronic states, in our DFT code (672 atoms): 531 s on 32 vCPUs (AMD EPYC).", "r²SCAN relaxation of the defect in the perfect supercell, with a search for lower electronic states, in our DFT code, 2 runs (673 atoms): 45 to 49 s each on one H100.", "HSE06 single point of the defect in the perfect supercell, with a search for lower electronic states, in our DFT code (673 atoms): 85 s on one H100.", "HSE06 single point of the host alone in the perfect supercell, with a search for lower electronic states, in our DFT code (672 atoms): 81 s on one H100.", "dielectric-dependent r²SCAN hybrid single point of the defect in the perfect supercell, with a search for lower electronic states, in our DFT code (673 atoms): 107 s on one H100.", "dielectric-dependent r²SCAN hybrid single point of the host alone in the perfect supercell, with a search for lower electronic states, in our DFT code (672 atoms): 99 s on one H200."]}